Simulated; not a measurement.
{"formula": "La2YIn3Te6", "space_group": "C2/m", "property": "band gap", "method": {"name": "HSE06, without phonons or spin–orbit coupling, but for the values that name the coupling", "program": "dft", "known_error": "In our tests on 27 semiconductors to which it gave under 1 eV, HSE06 missed the measured gap by 0.2 eV on average."}, "notes": ["The change that spin–orbit coupling makes to the gap is from HSE06 made self-consistent with it.", "In our tests on 16 gaps under 4 eV, HSE06 with the coupling was 0.2 eV narrower than measured on average, and it can be 1 eV narrower in an ionic crystal.", "Coordinates of k are in the reciprocal axes of the conventional cell."], "values": {"band_gap_eV": 0.47, "gap_type": "indirect", "valence_top_at": "zone-boundary point k = (0, 0, 0.5)", "conduction_bottom_at": "zone-boundary point k = (0.5, 0.5, −0.5)", "least_direct_gap_eV": 1.23, "least_direct_gap_at": "zone-boundary point k = (0, 0, 0.5)", "band_gap_with_spin_orbit_eV": 0.41, "least_direct_gap_with_spin_orbit_eV": 1.16}, "structure": {"cell": {"a": 7.831, "b": 13.547, "c": 8.423, "beta": 108.02}, "sites": [["La", "4g", 0, 0.3336, 0], ["Y", "2a", 0, 0, 0], ["In", "2d", 0, 0.5, 0.5], ["In", "4h", 0, 0.1684, 0.5], ["Te", "4i", 0.2449, 0, 0.7694], ["Te", "8j", 0.2364, 0.1609, 0.2265]], "relaxed_in": "r²SCAN+rVV10", "starting_structure": "a calculated one from the Alexandria database"}, "ground_state": {"method": "r²SCAN+rVV10", "program": "dft", "energy_above_hull_meV_per_atom": 84, "band_gap_eV": 0.34, "band_gap_with_spin_orbit_eV": 0.29, "magnetic_order": "none"}, "run_times": {"this_property": ["HSE06 single point with band energies (12 atoms, 36 k-points, bands at 4 k-points): 28 s on 32 vCPUs (AMD EPYC).", "HSE06 single point with band energies (12 atoms, 12 k-points, bands at 2 k-points): 15 s on 16 vCPUs (AMD EPYC).", "HSE06+SOC single point with band energies (12 atoms, 12 k-points, bands at 2 k-points): 74 s on 32 vCPUs (AMD EPYC).", "Together these used 58 vCPU-minutes."]}}